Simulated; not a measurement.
{"formula": "Cs3Cd4F12", "space_group": "Im-3m", "property": "orbital make-up of the electronic states", "method": {"name": "r²SCAN, with Löwdin's projections of the states", "program": "our DFT code", "known_error": "In our tests on 61 crystals, our DFT code and VASP agreed within 0.05 eV on a centre and 1 point on a share nine times in ten, but another choice of orbitals often changes a share by 10 to 60% of itself, and typically moves a centre by 0.1 eV, or by 0.3 for an early metal's d and 0.7 for a metal's p."}, "notes": ["Our DFT code projects the states on free atoms' orbitals, made orthogonal by Löwdin's method, and our own script averages over energy, so counts and shares are approximate.", "A shell's centre is the mean energy of the middle 80% of its filled states, over all its element's atoms, and its marks are the means around their 10% and 90% points. Its count includes its share of the bonds, so a formally empty shell has one too.", "What a shell has below the lowest energy that is counted, as in the 2s bands of N, O and F, is left out, so its count can be short.", "In our tests against measurement (in arXiv:1505.05245 and arXiv:2007.11150), r²SCAN put the d states of Zn and Cd 1.6 to 3.2 eV too high.", "Energies are from the Fermi level, and states are counted down to −12 eV, or −17 for Cs 5p and Cd 4d. A shell may have gaps between its marks, so its centre is a mean and needn't be a level. Weight in a distant band can pull a mark far out, and the centre too.", "Densities of states are of both spins, and are converged to about 5%, except beside narrow peaks and in dips. Those at the Fermi level are averaged over about 0.1 eV, so beside a steep edge they take in its tail.", "The empty d shell of Cs isn't projected on, though those of Ca, Sr and Ba are. So the other atoms' figures take in part of that weight, and can read up to about a fifth higher than they would beside one of those three.", "The rest of the states lies in shells that aren't named, such as most elements' outer s, or in no orbital, as between the atoms. Most metals' empty p shells aren't projected on, so their neighbours' counts and shares take in part of that weight.", "These states are calculated without spin–orbit coupling, which would split Cs 5p."], "caution": "The crystal's structure or ground state is in some doubt; see the notes after the results.", "structure": {"cell": {"a": 8.837}, "sites": [["Cs", "6b", 0, 0.5, 0.5], ["Cd", "8c", 0.25, 0.25, 0.25], ["F", "24h", 0, 0.2557, 0.2557]], "relaxed_in": "r²SCAN", "starting_structure": "a calculated one from the Alexandria database"}, "values": {"filled_shells": {"Cs 5p": {"electrons_per_atom": 6.0, "centre_eV": -4.61, "lower_mark_eV": -5.3, "upper_mark_eV": -2.9}, "Cd 4d": {"electrons_per_atom": 9.9, "centre_eV": -5.31, "lower_mark_eV": -6.1, "upper_mark_eV": -3.0}, "F 2p": {"electrons_per_atom": 5.8, "centre_eV": -1.6, "lower_mark_eV": -4.2, "upper_mark_eV": -0.9}}, "states_at_the_fermi_level_per_eV_per_atom": 0.33, "mean_states_per_eV_per_atom_in_ranges_from_the_fermi_level": {"−1.5 to 0 eV": 1.67, "−0.3 to 0 eV": 0.33, "0 to 0.3 eV": 0.18, "0 to 1.5 eV": 0.035}, "shares_at_the_fermi_level_percent": {"F 2p": 75, "Cd 4d": 24, "the rest": 1}, "states_at_the_fermi_level_per_eV_per_atom_of_its_element": {"Cd 4d": 0.37, "F 2p": 0.39}}, "ground_state": {"method": "r²SCAN", "program": "our DFT code", "energy_above_hull_meV_per_atom": 27, "magnetic_order": "none"}, "notes_on_the_results": {"notes": ["Within 1.5 eV of the Fermi level the density of states, per eV and atom and averaged over about 0.1 eV, is highest (4.00) at −1.35 eV. It stays above half of that from −1.58 to −0.93 eV, which reaches beyond those 1.5 eV. Within 1.5 eV of the Fermi level it is lowest (0.000) at the upper end of that range.", "The remaining notes are on the crystal's structure and ground state.", "By the formula's charges, its anions' p bands have holes, which r²SCAN tends to spread too far. A real crystal would probably trap those, on single anions or between two, and so have a gap."]}, "run_times": {"this_property": ["Our DFT code, r²SCAN single point with density of states (19 atoms, 6×6×6 k-mesh, 11×11×11 k-mesh for the density of states): 33 s on 16 vCPUs (Intel Xeon)."]}}